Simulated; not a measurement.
{"formula": "AlP", "space_group": "P6_3/mmc", "property": "lattice thermal conductivity", "of": {"temperature_K": 300}, "method": {"name": "the phonons' Boltzmann equation with three-phonon, four-phonon and isotope scattering but none by electrons, and wave-like tunnelling between branches, on forces from r²SCAN", "program": "The DFT code, phono3py 4.13 and FourPhonon 1.3, with our own scripts for the force constants", "known_error": "In our test on six metals, against the lattice's part in published calculations that have the electrons' scattering, three came within 15% and three were about 2 to 4 times too high, and four carbides and nitrides that we checked for their high values were 4 to 9 times too high."}, "notes": ["The conductivity is a mean over directions, for the perfect lattice as it is at 0 K, whether or not that survives to this temperature.", "The force constants were fitted to the forces in 84 randomly displaced supercells, without the long-range forces of Born charges, which need a gap.", "In r²SCAN the crystal has no gap, or one of under 0.1 eV. Heat that electrons carry, which is most of a good metal's, is left out, and so is their scattering of phonons. In our test, InAs, InSb and black phosphorus, whose calculated gaps are under 0.1 eV, came within 13% of their measured conductivities. Cu, TiC and θ-TaN came within 15% of the lattice's part in published calculations that have that scattering, but W was 4 times as high. Al was about 2 to 3.5 times as high as published even without it. TiN, HfN, TaC and NbC, which were checked for their high values, were 4 to 9 times as high as published lattice parts.", "The strongest bonds set the cubic forces' share, which says little of a loosely held atom.", "The carriers' medians are weighted by the heat that each mode carries, and that of the free path needn't be the product of the other two. These medians follow whichever modes still carry the heat, so more scattering can raise them.", "Branches are counted from the lowest at each wavevector.", "The phonons' mesh has 3,971 wavevectors, and a listed mode's share of the heat is that of all its equivalent wavevectors together. The modes nearest Γ also stand for the longer waves that the mesh misses, so their shares, and those of the lowest frequencies, depend on the mesh.", "Tunnelling between branches is in the conductivity, and is left out of the shares of the heat and of the medians.", "The grains' walls are taken to scatter every phonon. The values by axis within one grain have the bulk crystal's tunnelling.", "The heat capacity and the diffusivity too are the vibrations' alone.", "The supercells' electrons are smeared by 0.2 eV, which weakens any anomaly that comes from the Fermi surface.", "Wavevectors q are in the reciprocal axes of the conventional cell."], "values": {"conductivity_W_per_m_K": 7.9, "conductivity_by_axis_W_per_m_K": {"a": 7.1, "b": 7.1, "c": 9.6}, "isotopically_pure_conductivity_W_per_m_K": 7.9, "conductivity_in_100_nm_grains_W_per_m_K": 6.3, "conductivity_by_axis_within_one_100_nm_grain_W_per_m_K": {"a": 5.6, "b": 5.6, "c": 7.8}, "frequency_below_which_heat_is_carried_in_100_nm_grains_cm-1": {"50%": 175, "90%": 288}, "percent_of_heat_by_the_lowest_three_branches_in_100_nm_grains": 51, "lattice_thermal_diffusivity_mm2_per_s": 3.5, "isochoric_heat_capacity_MJ_per_m3_K": 2.27, "heat_carriers": {"median_free_path_nm": 9.0, "median_speed_km_per_s": 4.1, "median_lifetime_ps": 2.1, "percent_of_heat_capacity_that_carries_half_the_heat": 3.8}, "frequency_below_which_heat_is_carried_cm-1": {"50%": 145, "90%": 279}, "percent_of_heat_by_frequency_cm-1": {"0 to 50": 18, "50 to 100": 18, "100 to 150": 17, "150 to 200": 12, "200 to 250": 16, "250 to 300": 14, "300 to 350": 4, "over 350": 2}, "percent_of_heat_by_branch": {"1": 12, "2": 25, "3": 23, "4": 4, "5": 10, "6": 9, "7 to 12": 17}, "modes_that_carry_the_most_heat": [{"branch": 2, "at": "q = (1/19, 0, 1/11)", "equivalent_wavevectors": 12, "frequency_cm-1": 39, "speed_km_per_s": 4.9, "lifetime_ps": 48, "percent_of_heat": 4.6}, {"branch": 3, "at": "q = (1/19, 0, 0)", "equivalent_wavevectors": 6, "frequency_cm-1": 46, "speed_km_per_s": 8.0, "lifetime_ps": 29, "percent_of_heat": 4.3}, {"branch": 2, "at": "q = (1/19, 0, 0)", "equivalent_wavevectors": 6, "frequency_cm-1": 26, "speed_km_per_s": 4.5, "lifetime_ps": 49, "percent_of_heat": 2.3}, {"branch": 3, "at": "q = (0, 0, 1/11)", "equivalent_wavevectors": 2, "frequency_cm-1": 47, "speed_km_per_s": 8.7, "lifetime_ps": 38, "percent_of_heat": 2.3}, {"branch": 3, "at": "q = (1/19, 0, 1/11)", "equivalent_wavevectors": 12, "frequency_cm-1": 58, "speed_km_per_s": 7.5, "lifetime_ps": 7.4, "percent_of_heat": 1.7}, {"branch": 3, "at": "q = (1/19, 1/19, 0)", "equivalent_wavevectors": 6, "frequency_cm-1": 78, "speed_km_per_s": 7.5, "lifetime_ps": 12, "percent_of_heat": 1.2}, {"branch": 1, "at": "q = (1/19, 0, 1/11)", "equivalent_wavevectors": 12, "frequency_cm-1": 32, "speed_km_per_s": 4.2, "lifetime_ps": 14, "percent_of_heat": 1.0}, {"branch": 3, "at": "q = (1/19, 0, 2/11)", "equivalent_wavevectors": 12, "frequency_cm-1": 96, "speed_km_per_s": 7.9, "lifetime_ps": 4.7, "percent_of_heat": 0.9}], "heat_capacity_weighted_anharmonic_linewidth_percent_of_frequency": 3.2, "cubic_forces_at_classical_thermal_displacements_percent_of_harmonic": 18, "four_phonon_percent_of_heat_carrying_phonons_scattering": 8, "tunnelling_percent_of_conductivity": 5}, "measured": ["Measured on AlP (F-43m): thermal conductivity 0.9 W/(cm K) (300 K).", "Measured on AlP (cubic, F-43m): thermal conductivity 92 W/(m K).", "Measured on AlP (zincblende, F-43m): thermal conductivity 0.9 W/(cm K).", "Measured on AlP (zincblende, F-43m): thermal conductivity 90 W/(m K) (298 K).", "Measured on AlP (sphalerite, F-43m): thermal conductivity 92 W/(m K) (300 K)."], "structure": {"cell": {"a": 3.598, "c": 5.705}, "sites": [["Al", "2a", 0, 0, 0], ["P", "2c", "1/3", "2/3", 0.25]], "relaxed_in": "r²SCAN", "starting_structure": "a calculated one from the Materials Cloud three-dimensional crystals database, as copied in the data set Massive Atomic Diversity"}, "ground_state": {"method": "r²SCAN", "program": "dft", "energy_above_hull_meV_per_atom": 309, "magnetic_order": "none"}, "notes_on_the_results": {"notes": ["The conductivity would be 9% higher without four-phonon scattering, and unchanged in the relaxation-time approximation.", "Our own correction for the longest sound waves, which phono3py's mesh samples poorly, gives 7% of the conductivity.", "Tunnelling isn't calculated again for the mean values without four-phonon scattering, with one isotope of each element and in grains, but is held at 0.39 W/(m K).", "By the fitted force constants, the lowest optical mode at Γ is 184 cm⁻¹, moving the atoms mostly perpendicular to c, with 100% of its kinetic energy on Al; and the lowest mode of the waves that double the cell, at A, is 109 cm⁻¹, moving the atoms mostly perpendicular to c, with 61% of its kinetic energy on Al and 39% on P.", "A separate calculation of its harmonic spectrum, by frozen waves, found no imaginary mode at its own wavevectors.", "The remaining notes are on the crystal's structure and ground state.", "The crystal lies 309 meV per atom above another structure of this formula, a measured one (COD 9008831) in space group F-43m."]}, "run_times": {"this_property": ["Drawing of randomly displaced supercells: 1 s on 4 vCPUs (AMD EPYC).", "r²SCAN single point, 78 runs: from 5 s (20 atoms, 48 k-points) to 19 s (32 atoms, 96 k-points) on 16 vCPUs (AMD EPYC), summing to 11 min.", "r²SCAN single point, 10 runs: from 12 s (16 atoms, 4×4×4 k-mesh) to 15 s (24 atoms, 32 k-points) on 4 vCPUs (AMD EPYC), summing to 2.1 min.", "phono3py and FourPhonon, phonon Boltzmann transport with three-phonon scattering and randomly sampled four-phonon processes, after a fit of force constants to given forces (4 atoms, 3,971 three-phonon q-points): 3.5 min on 16 vCPUs (Intel Xeon).", "Together these used 4.0 vCPU-hours."]}}